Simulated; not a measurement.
{"property": "binding energies and charge levels of a defect pair", "host": "wurtzite GaN", "formula": "GaN", "space_group": "P6_3mc", "defect": "Cd on a site of Ga next to Li on a site of Ga", "symbol": "Cd_Ga–Li_Ga", "method": "The defects' values and the gaps are calculated by DFT, and not measured. The main ones are the hybrid HSE06's, with r²SCAN's beside them where those were obtained. The program is the DFT code, a plane-wave PAW code, at 420 eV, with one mean-value k-point in each supercell. In every functional the cell is held at r²SCAN's lattice, and the host's sites and the distances between them are r²SCAN's. At each charge r²SCAN relaxed many starts in the small cell (sites, bonds made or broken, spins and random moves), and the best of those in the main cell. HSE06 then relaxed the best few at the charges that might be stable, with further starts where a carrier might settle on one atom. Charged cells have Kumagai and Oba's correction (Phys. Rev. B 89, 195205), by our own code, with the static permittivity. Band edges are the perfect crystal's in the same functional, a hybrid's from a coarse mesh plus r²SCAN's change to a fine one, and they aren't shifted to the measured gap. As a check of the size, r²SCAN's lowest structures were relaxed again in the large cell. There is no spin–orbit coupling, dispersion term or vibrational energy. Each run's spin is collinear and fixed. Open shells with no net spin were tried only on dangling bonds in a covalent crystal, or where some moments had turned over by themselves. Holes on separate anions were mostly tried only with parallel spins, so their net spin is undecided.", "known_error": "Against 60 measured levels of pairs, most of them in Si and none a deep one in an oxide, this method's HSE06 missed by 0.09 eV on average and by at most 0.42, so close levels or spins may be in the wrong order, and 14 of the 60 came out metastable or at or beyond a band's edge. Against 18 measured binding energies HSE06 missed by 0.21 eV on average and by at most 0.74, nearly always binding too strongly. Other functionals' values weren't checked against measurements. Levels in wide-gap oxides and nitrides are probably less sure, since they move with the share of exact exchange. The large cell moved about 95% of r²SCAN's levels and bindings by 0.09 eV or less, though it tends to move a layered host's further. Searching 61 defects again, with three times the random moves, found a lower state in HSE06 for 5 of them, by 0.2 to 0.5 eV, and at 7 of 183 stable charges.", "definitions": "The two parts are nearest neighbours of their kinds of site, and an interstitial lies beside its partner or on an atom beside it. A binding energy is the separate parts' energy less the pair's, so it's positive where they attract. At a fixed charge the parts share it in the cheapest way that their counted states allow, which may leave a hole (h⁺) or an electron (e⁻) to the crystal. At a given Fermi level each has its own stable charge, and electrons come and go at that level. A neutral defect is the lowest of its neutral state and its charged ones with their carriers given to the crystal, at the band's edge or self-trapped. Each charge has the lowest sites, shape and spin that were found for it, so a level may join states on unlike sites. Levels are thermodynamic. Stable charges, structures and unlabelled values are HSE06's. A level at or just beyond an edge is of a localised state, and may lie inside the real gap, above all where HSE06's is too narrow. Another functional's values are for the same charges, from its own valence band, and may lie outside its own gap. They're left out where no such state was obtained in it, or its lowest isn't counted. A state isn't counted if a carrier has over 30% of its weight spread on the far half of the atoms, so shallow, hydrogen-like levels are missing, and such a donor or acceptor shows as charged across the gap. Nor is one in which the host breaks down at an extreme charge, by joining its anions with more holes than the parts bring or by further atoms leaving their sites, though most that have a milder charge's shape do count, as do most pairs with v_O at +2. Such states weren't searched in full. A state's energy is its cell's less the perfect cell's, with its electrons exchanged at the valence band's top and no reservoir for its atoms. Its nearest atoms are in Å from its middle. An atom's moment is the spin in its share of the cell, which can be a neighbour's dangling bond's. A small v is a vacancy.", "notes_with_values_in_HSE06_unless_they_name_another_method": ["Some of these results are doubtful; see the notes after them."], "band_gap_eV": {"HSE06": 3.2, "r2SCAN": 2.35}, "binding_energies": {"at_fixed_charge": [{"reaction": "Cd_Ga(0) + Li_Ga(+1) → Cd_Ga–Li_Ga(+1)", "doubt": "Undecided, since in HSE06 it would move by +0.7 eV with the rearranged states that aren't counted.", "binding_eV": {"HSE06": 1.12}}, {"reaction": "Cd_Ga(0) + Li_Ga(0) → Cd_Ga–Li_Ga(0)", "binding_eV": {"HSE06": 1.05, "r2SCAN": 0.27, "r2SCAN_in_the_large_cell": 0.29}}, {"reaction": "Cd_Ga(-1) + Li_Ga(-1) → Cd_Ga–Li_Ga(-2)", "binding_eV": {"HSE06": -0.13, "r2SCAN": -0.12, "r2SCAN_in_the_large_cell": -0.11}}, {"reaction": "Cd_Ga(-1) + Li_Ga(-2) → Cd_Ga–Li_Ga(-3)", "binding_eV": {"HSE06": -0.95, "r2SCAN": -0.94, "r2SCAN_in_the_large_cell": -0.91}}], "by_fermi_level_in_HSE06": [{"fermi_level": "the valence band's top", "reaction": "Cd_Ga(0) + Li_Ga(+1) → Cd_Ga–Li_Ga(+1)", "doubt": "Undecided, since in HSE06 it would move by +0.4 eV with the rearranged states that aren't counted.", "binding_eV": {"HSE06": 1.12}}, {"fermi_level": "mid-gap", "reaction": "Cd_Ga(-1) + Li_Ga(-2) → Cd_Ga–Li_Ga(-2) + e⁻", "binding_eV": {"HSE06": -0.56}}, {"fermi_level": "the conduction band's bottom", "reaction": "Cd_Ga(-1) + Li_Ga(-2) → Cd_Ga–Li_Ga(-3)", "binding_eV": {"HSE06": -0.95}}], "between_neutral_defects_in_HSE06": {"binding_eV": {"HSE06": 1.05}, "with_their_carriers_in_the_crystal": []}, "further_apart_in_r2SCAN": {"charge": -3, "about": "Some pairings beyond nearest neighbours, on the nearest pair's kinds of site, each relaxed once at its spin, with no search. A negative energy means that it's bound more strongly.", "pairings": [{"sites_apart_Å": 4.5, "energy_above_the_nearest_pair_eV": {"r2SCAN": -0.38}}, {"sites_apart_Å": 4.5, "energy_above_the_nearest_pair_eV": {"r2SCAN": -0.36}}, {"sites_apart_Å": 4.5, "energy_above_the_nearest_pair_eV": {"r2SCAN": -0.35}}]}}, "stable_charges_in_HSE06": [1, 0, -2, -3], "charge_transition_levels": [{"transition": "(+1/0)", "above_valence_band_eV": {"HSE06": 0.12}, "below_conduction_band_in_HSE06_eV": 3.08}, {"transition": "(0/-2)", "above_valence_band_eV": {"HSE06": 1.12, "r2SCAN": 0.44, "r2SCAN_in_the_large_cell": 0.44}, "below_conduction_band_in_HSE06_eV": 2.08}, {"transition": "(-2/-3)", "above_valence_band_eV": {"HSE06": 1.99, "r2SCAN": 1.54, "r2SCAN_in_the_large_cell": 1.52}, "below_conduction_band_in_HSE06_eV": 1.2}], "levels_of_metastable_charges_between": [{"transition": "(0/-1)", "above_valence_band_eV": {"HSE06": 1.23, "r2SCAN": 0.25}, "below_conduction_band_in_HSE06_eV": 1.96}, {"transition": "(-1/-2)", "above_valence_band_eV": {"HSE06": 1.01, "r2SCAN": 0.64}, "below_conduction_band_in_HSE06_eV": 2.19}], "parts_alone": {"Cd_Ga": {"stable_charges_in_HSE06": [0, -1], "charge_transition_levels": [{"transition": "(0/-1)", "above_valence_band_eV": {"HSE06": 0.47, "r2SCAN": 0.24, "r2SCAN_in_the_large_cell": 0.23}, "below_conduction_band_in_HSE06_eV": 2.73}]}, "Li_Ga": {"stable_charges_in_HSE06": [1, 0, -1, -2], "charge_transition_levels": [{"transition": "(+1/0)", "above_valence_band_eV": {"HSE06": 0.05, "r2SCAN": -0.15, "r2SCAN_in_the_large_cell": -0.08}, "below_conduction_band_in_HSE06_eV": 3.15}, {"transition": "(0/-1)", "above_valence_band_eV": {"HSE06": 0.59, "r2SCAN": 0.26, "r2SCAN_in_the_large_cell": 0.24}, "below_conduction_band_in_HSE06_eV": 2.61}, {"transition": "(-1/-2)", "above_valence_band_eV": {"HSE06": 1.17, "r2SCAN": 0.72, "r2SCAN_in_the_large_cell": 0.72}, "below_conduction_band_in_HSE06_eV": 2.03}]}}, "states": [{"method": "HSE06", "charge": 3, "stable_for_fermi_levels_eV": null, "net_spin_μB": 0, "structure": "One Cd lies on a 4-fold site of Ga, with 4 N at 2.09 to 2.18 Å. One Li lies on a 4-fold site of Ga, with 4 N at 2.00 to 2.10 Å. Those two atoms are 3.05 Å apart.", "energy_eV": {"HSE06": -885.261}, "of_which_Kumagai_Oba_correction_eV": 0.846}, {"method": "HSE06", "charge": 2, "stable_for_fermi_levels_eV": null, "net_spin_μB": 1, "structure": "One Cd lies on a 4-fold site of Ga, with 4 N at 2.13 to 2.19 Å. One Li lies on a 4-fold site of Ga, with 4 N at 1.94 to 2.19 Å. Those two atoms are 3.18 Å apart. Its largest moments, in μB, are 0.74 on N, 0.73 on N, 0.71 on N, -0.44 on N, -0.37 on N and -0.29 on N. With opposed moments it may be a broken-symmetry stand-in, in which case the true spin state and the gaps to other spins may differ.", "energy_eV": {"HSE06": -886.693}, "of_which_Kumagai_Oba_correction_eV": 0.544}, {"method": "HSE06", "charge": 1, "stable_for_fermi_levels_eV": [0.0, 0.12], "net_spin_μB": 2, "structure": "One N lies between the sites, with 1 N at 1.37 Å, 1 Li at 1.98 Å and 2 Ga at 2.02 Å. One Cd lies on a 4-fold site of Ga, with 3 N at 2.14 Å. One Li lies 0.34 Å from a 4-fold site of Ga, with 4 N at 1.86 to 2.06 Å. A 4-fold site of N is empty, 1.00 Å from the N, 4.88 Å from the Cd and 2.16 Å from the Li. Its largest moments, in μB, are 0.76 on N, 0.41 on N, 0.40 on N and 0.11 on Li.", "energy_eV": {"HSE06": -888.058}, "of_which_Kumagai_Oba_correction_eV": 0.14, "nearest_atoms": ["N -0.90 -0.77 -0.57", "Cd 2.93 0.48 0.34", "Li -0.22 0.74 0.54", "N 0.47 -0.77 -0.57", "N -0.22 0.50 2.38", "Ga -1.71 -0.45 -2.39", "Ga -1.70 -2.39 0.34", "N -0.22 2.56 -0.41", "N 2.93 0.45 2.48", "N 2.93 2.49 -0.39", "N 4.67 -0.55 -0.38", "Ga -3.70 0.64 0.46"], "next_state_found": {"method": "HSE06", "higher_by_eV": {"HSE06": 0.14}, "net_spin_μB": 2, "structure": "One N lies between the sites, with 1 N at 1.36 Å, 1 Li at 1.99 Å and 2 Ga at 2.02 to 2.03 Å. One Cd lies on a 4-fold site of Ga, with 3 N at 2.13 to 2.23 Å. One Li lies 0.35 Å from a 4-fold site of Ga, with 4 N at 1.88 to 2.03 Å. A 4-fold site of N is empty, 1.03 Å from the N, 4.76 Å from the Cd and 2.13 Å from the Li. Its largest moments, in μB, are 0.52 on N, 0.44 on N, 0.40 on N and 0.12 on N."}}, {"method": "HSE06", "charge": 0, "stable_for_fermi_levels_eV": [0.12, 1.12], "net_spin_μB": 1, "structure": "One N lies between the sites, with 1 N at 1.37 Å, 1 Li at 2.00 Å and 2 Ga at 2.01 Å. One Cd lies on a 4-fold site of Ga, with 3 N at 2.14 to 2.16 Å. One Li lies 0.34 Å from a 4-fold site of Ga, with 4 N at 1.89 to 2.02 Å. A 4-fold site of N is empty, 1.01 Å from the N, 4.86 Å from the Cd and 2.16 Å from the Li. Its largest moments, in μB, are 0.41 on N and 0.40 on N.", "energy_eV": {"HSE06": -887.942}, "of_which_Kumagai_Oba_correction_eV": 0, "nearest_atoms": ["N -0.89 -0.80 -0.56", "Cd 2.91 0.49 0.34", "Li -0.22 0.75 0.52", "N 0.48 -0.80 -0.56", "N -0.21 2.42 -0.35", "N -0.22 0.48 2.40", "Ga -1.69 -2.40 0.35", "Ga -1.69 -0.44 -2.37", "N 2.94 2.50 -0.38", "N 2.94 0.44 2.48", "N 4.67 -0.54 -0.37", "Ga -3.67 0.65 0.45", "N -0.21 -3.41 -0.32"], "next_state_found": {"method": "HSE06", "higher_by_eV": {"HSE06": 0.76}, "net_spin_μB": 3, "structure": "One Cd lies on a 4-fold site of Ga, with 4 N at 2.15 to 2.20 Å. One Li lies on a 4-fold site of Ga, with 4 N at 1.96 to 2.19 Å. Those two atoms are 3.18 Å apart. Its largest moments, in μB, are 0.76 on N, 0.74 on N, 0.71 on N, 0.11 on N and 0.10 on Li."}}, {"method": "HSE06", "charge": -1, "stable_for_fermi_levels_eV": null, "net_spin_μB": 2, "structure": "One Li lies on a 4-fold site of Ga, with 4 N at 1.93 to 2.32 Å. One Cd lies on a 4-fold site of Ga, with 4 N at 2.14 to 2.18 Å. Those two atoms are 3.15 Å apart. Its largest moments, in μB, are 0.77 on N and 0.72 on N.", "energy_eV": {"HSE06": -886.708}, "of_which_Kumagai_Oba_correction_eV": 0.185}, {"method": "HSE06", "charge": -2, "stable_for_fermi_levels_eV": [1.12, 1.99], "net_spin_μB": 1, "structure": "One Li lies on a 4-fold site of Ga, with 4 N at 1.99 to 2.19 Å. One Cd lies on a 4-fold site of Ga, with 4 N at 2.14 to 2.19 Å. Those two atoms are 3.17 Å apart. Its largest moments, in μB, are 0.75 on N.", "energy_eV": {"HSE06": -885.7}, "of_which_Kumagai_Oba_correction_eV": 0.692, "nearest_atoms": ["Li -0.81 0.46 1.28", "Cd 0.81 -0.46 -1.28", "N -2.37 -0.56 0.61", "N -0.69 2.33 0.61", "N -0.68 0.39 3.30", "N -0.93 0.53 -2.03", "N 1.05 -0.61 0.85", "N 2.64 0.49 -1.99", "N 0.89 -2.54 -1.99"]}, {"method": "HSE06", "charge": -3, "stable_for_fermi_levels_eV": [1.99, 3.2], "net_spin_μB": 0, "structure": "One Cd lies on a 4-fold site of Ga, with 4 N at 2.12 to 2.22 Å. One Li lies on a 4-fold site of Ga, with 4 N at 1.95 to 2.05 Å. Those two atoms are 3.10 Å apart.", "energy_eV": {"HSE06": -883.708}, "of_which_Kumagai_Oba_correction_eV": 1.552, "nearest_atoms": ["Cd -0.78 0.45 -1.26", "Li 0.78 -0.45 1.26", "N -0.88 0.50 0.85", "N 0.78 -0.45 3.31", "N 2.44 0.52 0.56", "N 0.77 -2.37 0.55", "N 0.97 -0.56 -2.09", "N -0.82 2.51 -2.07", "N -2.59 -0.54 -2.08"], "next_state_found": {"method": "HSE06", "higher_by_eV": {"HSE06": 0.03}, "net_spin_μB": 0, "structure": "One Cd lies on a 4-fold site of Ga, with 4 N at 2.11 to 2.24 Å. One Li lies on a 4-fold site of Ga, with 4 N at 1.96 to 2.08 Å. Those two atoms are 3.12 Å apart."}}], "search": {"charges_tried": [-5, -4, -3, -2, -1, 0, 1, 2, 3, 4, 5], "r2SCAN_relaxations_in_the_small_cell": 524, "r2SCAN_relaxations_in_the_main_cell": 57, "HSE06_relaxations": 49}, "host_crystal": {"lattice": "relaxed in r²SCAN", "primitive_cell_Å": ["3.1830 0.0000 0.0000", "-1.5915 2.7566 0.0000", "0.0000 0.0000 5.1833"], "atoms_Å": ["Ga 0.0000 1.8377 0.0001", "Ga 1.5915 0.9189 2.5917", "N 0.0000 1.8377 1.9530", "N 1.5915 0.9189 4.5447"], "static_permittivity_in_r2SCAN_xx_yy_zz": [9.6, 9.6, 10.6], "supercells": {"small": {"atoms": 72, "nearest_image_Å": 9.9}, "main": {"atoms": 156, "nearest_image_Å": 12.6, "matrix": [[3, -1, 1], [-2, -3, 2], [1, -2, -2]], "k_point": [0.23, 0.27, 0.25]}, "large": {"atoms": 312, "nearest_image_Å": 16.4}}}, "notes_on_the_results": {"notes_with_values_in_HSE06_unless_they_name_another_method": ["Cd_Ga–Li_Ga(+1) has more of the host's atoms off their sites than at -3, so its further carriers may be held by the rearranged host as much as by the defect.", "Cd_Ga–Li_Ga(0) has more of the host's atoms off their sites than at -3, so its further carriers may be held by the rearranged host as much as by the defect.", "Cd_Ga–Li_Ga(+1) has a state in which atoms of the host have joined or left their sites to take the further holes, which isn't counted. It would lie under the less positive charges for a Fermi level below 0.86 eV. The state that is given lies 0.75 eV above it.", "Cd_Ga–Li_Ga(+2) has a state in which atoms of the host have joined or left their sites to take the further holes, which isn't counted. It would lie under the less positive charges for a Fermi level below 0.57 eV.", "Cd_Ga–Li_Ga(+3) has a state in which atoms of the host have joined or left their sites to take the further holes, which isn't counted. It would lie under the less positive charges for a Fermi level below 0.41 eV.", "Li_Ga(+1) has another spin within 0.1 eV, so its spin is undecided.", "Li_Ga(+3) has a state in which atoms of the host have joined or left their sites to take the further holes, which isn't counted. It would lie under the less positive charges for a Fermi level below 0.22 eV.", "Li_Ga(+4) has a state in which atoms of the host have joined or left their sites to take the further holes, which isn't counted. It would lie under the less positive charges for a Fermi level below 0.18 eV."]}, "run_times": ["search of many r²SCAN relaxations, four at a time, in the small cell, 15 runs (72 atoms): 370 to 1,568 s each on 16 vCPUs (AMD EPYC).", "r²SCAN relaxation, in the main cell, 62 runs: 49 to 558 s each on 8 vCPUs (AMD EPYC, Intel Xeon).", "HSE06 band edges, in the primitive cell (4 atoms): 11 s on 32 vCPUs (AMD EPYC).", "r²SCAN band edges, in the primitive cell, 2 runs (4 atoms): 6 to 9 s each on 32 vCPUs (AMD EPYC).", "HSE06 relaxation, in the main cell, 50 runs: 6 to 28 s each on one H100.", "r²SCAN relaxation, in the large cell: 58 s on 32 vCPUs (AMD EPYC).", "r²SCAN relaxation, in the large cell, 4 runs: 6 to 13 s each on one H100."]}